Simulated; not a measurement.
{"formula": "Ba2CaAl2As4", "space_group": "C2/m", "property": "point defect", "of": {"defect": "Ca on Ba's site"}, "method": {"name": "r²SCAN+rVV10 supercell at one k-point, searched from several starting structures in PBEsol, corrected for its size, and set against HSE06's band edges", "program": "VASP 6.6.1, with our DFT code for the band edges and the permittivity, and pydefect 0.10.1 for the correction"}, "notes": ["Charges from +2 to −2 were calculated, in a supercell of 54 atoms whose images lie 11.0 Å apart. There, at one mean-value k-point, away from Γ, VASP relaxed 15 defect structures with PBEsol, and then, with r²SCAN+rVV10, the best at each charge that the defect held. A relaxation stops, often at its first step in the second functional, once it is predicted to gain under 4 meV more in the first or 8 meV in the second, and that gain is counted. One that runs out of steps may have up to 50 meV left. The size correction (after Kumagai and Oba) uses a static permittivity of 15.1 to 17.9 by axis.", "An electron that might trap itself beside it wasn't sought. Only the nearest neighbours are listed, so longer bonds may be left out."], "caution": "The crystal's structure or ground state is in some doubt; see the notes after the results.", "values": {"host_band_gap_eV": 0.84, "stable_charges": [0], "transition_levels": [], "formation_energy_with_fermi_level_at_valence_band_top_eV": {"0": 0.39}, "formation_energy_with_fermi_level_in_mid_gap_eV": 0.39}, "structure": {"cell": {"a": 15.914, "b": 4.129, "c": 7.767, "beta": 109.65}, "sites": [["Ba", "4i", 0.1235, 0, 0.5445], ["Ca", "2a", 0, 0, 0], ["Al", "4i", 0.3296, 0, 0.0231], ["As", "4i", 0.2106, 0, 0.181], ["As", "4i", 0.475, 0, 0.2502]], "relaxed_in": "r²SCAN+rVV10", "starting_structure": "a calculated one from the Alexandria database"}, "ground_state": {"method": "r²SCAN+rVV10", "program": "our DFT code", "energy_above_hull_meV_per_atom": 5, "magnetic_order": "none"}, "notes_on_the_results": {"notes": ["Aligned by the mean electrostatic potential, HSE06's valence-band top lies 0.21 eV below r²SCAN+rVV10's, and its conduction-band bottom 0.09 eV above r²SCAN+rVV10's, whose gap is 0.53 eV with the supercell's settings. Unless it is said below, a deep level stays put while those edges move, so its depth changes by that edge's shift.", "The defect is neutral at every Fermi level, with no level in the gap.", "At a charge of 0, it has 7 As at 3.01 to 3.73 Å, 1 Ba at 3.62 Å, 2 Al at 3.67 Å and 1 Ca at 4.05 Å, where Ba had 7 As at 3.31 to 3.54 Å, 1 Ba at 3.75 Å, 2 Al at 3.80 Å and 1 Ca at 4.02 Å, and lies 0.3 Å off the site.", "These energies put the crystal 5 meV per atom above its competing phases of other formulas, which is within the functional's error, so it is taken as level with them, which narrows the chemical potentials' range or fixes them.", "The remaining notes are on the crystal's structure and ground state.", "At its size, the gap in r²SCAN+rVV10 is typically 20 to 40% too narrow, by our tests, and can be under half the real one."], "on_the_method": {"known_error": "This sort of defect wasn't checked systematically, but donors' levels deeper than 0.1 eV were 0.4 eV from measured ones on average, and anion vacancies' 0.6 eV; formation energies were 0.5 eV off for Schottky and Frenkel pairs, nearly all in halides, and a like calculation of neutral oxygen vacancies was 0.8 eV off."}}, "run_times": {"this_property": ["Our DFT code, r²SCAN single point, 2 runs (9 atoms): 9 s (48 k-points) and 16 s (160 k-points) on 4 vCPUs (AMD EPYC).", "Our DFT code, r²SCAN single point with band energies (9 atoms, 96 k-points, bands at 178 k-points): 15 s on 16 vCPUs (AMD EPYC).", "Our DFT code, r²SCAN single point with band energies, 2 runs (9 atoms, 96 k-points): 19 s (bands at 32 k-points) and 19 s (bands at 26 k-points) on 4 vCPUs (AMD EPYC).", "Our DFT code, HSE06 single point with band energies (9 atoms, 80 k-points, bands at 2 k-points): 2.4 min on 16 vCPUs (AMD EPYC).", "Our DFT code, r²SCAN single point with band energies (9 atoms, 80 k-points, bands at 4 k-points): 10 s on 4 vCPUs (AMD EPYC).", "Our DFT code, r²SCAN DFPT Γ-point phonons, permittivity and Born charges with their ground state (9 atoms, 160 k-points, further k-points of its own for the field's response): 95 s on 16 vCPUs (AMD EPYC).", "pydefect, finite-size charge corrections, 12 runs: 2 s each on 4 vCPUs (Intel Xeon), summing to 24 s.", "Its runs, timed or not, include those on the perfect crystal, and any on an element, but not those behind its hull of competing phases."]}}